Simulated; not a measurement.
{"material": "InP₃ on AlGaN₂(0001)", "family": "contacts to nitride semiconductors", "design": {"semiconductor": "AlGaN2", "face": "(0001)", "contact": "InP3"}, "name": "InP₃ on AlGaN₂(0001)", "semiconductor": "AlGaN2", "semiconductor_face": "(0001)", "contact": "InP3", "contact_structure": "relaxed from COD 1536650", "contact_space_group": "R-3m", "spin": "none, so any magnetic order is left out", "terminating_element": null, "segregated_element": null, "method": "Periodic cells of alternating semiconductor and contact, each with two interfaces and its own orientation of the contact, which takes the strain. The learned potential PET-MAD chose each cell's endings and arrangement. Our DFT code then relaxed all but the semiconductor's middle in r²SCAN (PAW, 480 eV). That build's own runs of the bulk crystals set its energies and levels against tables of the crystals' lattices, energies of formation and HSE06 band edges. Those tables and the comparison with measurements were made beforehand, with older builds of our DFT code. The potential searched cell 1 twice, on slabs with 6 and with 12 Å of the contact, and the first structure was kept unless the second was over 0.02 J/m² lower by that potential. A barrier joins r²SCAN's Fermi level to the bulk's HSE06 band edges through the electrostatic potential in that middle, with spin–orbit coupling in the valence edge. It is the named face's, and the interface energy is the mean of that face's and the opposite one's. The interface energy is against the bulk semiconductor and the strained contact, whose strain energy is the learned potential's, at the chemical potentials given, which are in the middle of any range that is left free, and against the pure element for any added atoms. That with no reservoir has each cell at the potentials that favour it least, of those that the two crystals allow with the difference between the two mixed elements held as given. A relaxation has settled once its forces are under 0.12 eV/Å and the next step promises under 0.03 eV, or once they are under 0.35 eV/Å and two steps have gained under 0.03 eV.", "check_against_measurements": {"summary": "This method failed its comparison with measurements on such contacts. Against published electron barriers of 13 contacts on GaN and AlN, it was 1.16 eV off (root mean square), though studies of n-type and p-type layers differ by more than that among themselves. Within one study, the difference between two contacts was 1.00 eV off, which is worse than the 0.42 eV of predicting none. AlGaN₂, BN, most compounds and interface energies are unchecked. That comparison came before the search was made to favour stoichiometric faces, and a rerun of most of its cases was still worse than predicting none. The calculated gaps of GaN and AlN are 3.15 and 5.61 eV, against a measured 3.43 (Liu et al., MRS Proceedings) and 6.02 (Physical Review B 82, 075208, 2010). So these values are this method's, and aren't known to be a real contact's.", "properties": {}}, "notes": ["across this face the ordered alloy is a stack of pure planes, and each face is tried with only three of its four endings, so which parent compound's layer the contact meets, and a surplus of up to a plane, needn't be a preference", "on this polar face the barrier is rough, as the potential's slope in the semiconductor's middle is followed in a straight line to the face", "every interface is clean and at 0 K; the search lets the outer 3 to 4 Å of each crystal mix, which for a reactive metal can take up most or all of the contact, as that may be only 11 Å thick", "the search is short and can miss the lowest arrangement, and the barriers have no image lowering or band bending", "the k-mesh is shifted to leave out the zone's centre, so states at a band's very edge aren't sampled; a negative barrier means that the Fermi level lies in the band, and its size is rough", "VASP supplied the band edges' small steps from the k-mesh to the true extrema, and the spin–orbit shift", "the two mixed elements' chemical potentials differ as the energies of formation of AlN and GaN do, or as nearly as the contact allows", "in choosing the cells, any more or less N than a stoichiometric face has was priced at whichever end of the semiconductor's range of chemical potentials favours it least", "AlGaN₂ is an ordered crystal, which stands for the alloy with equal parts", "the search could add or remove outer atoms, so the element that meets the contact needn't be the one that usually ends this face"], "electron_barrier_eV": 0.85, "hole_barrier_eV": 3.33, "hse06_band_gap_eV": 4.18, "interface_energy_J_per_m2": 1.38, "interface_energy_with_no_reservoir_J_per_m2": 1.41, "values_are": "means over the cells", "cells_without_a_result": 0, "barrier_standard_error_eV": 0.21, "barrier_standard_error_is": "from these cells' scatter", "chemical_potentials_against_the_elements_eV": {"Al": -2.6, "Ga": -0.65, "N": -0.65, "In": -0.29, "P": -0.1}, "cells": [{"contact_face": "(21-31)", "contact_strains_percent": [4.4, -4.2], "area_angstrom2": 68.5, "formula": "Al32Ga40In12N72P36", "electron_barrier_eV": 1.33, "hole_barrier_eV": 2.86, "interface_energy_J_per_m2": 1.33, "rough_electron_barrier_at_the_opposite_face_eV": 1.66, "k_mesh": [6, 2, 1], "largest_force_eV_per_angstrom": 0.018, "relaxation_settled": true, "thickest_mixed_layer_angstrom": 0.0, "contact_atoms": 48, "contact_atoms_over_3.6_angstrom_from_the_semiconductors": 32, "structure_from_the_learned_potential": {"lattice_angstrom": [[-0.0, 5.448, 0.0], [-12.582, 0.0, 0.0], [5.96, -0.65, 37.764]], "species": ["P", "P", "In", "P", "P", "P", "In", "In", "P", "P", "P", "P", "N", "N", "N", "N", "N", "N", "N", "N", "Ga", "Ga", "Ga", "Ga", "Ga", "Ga", "Ga", "Ga", "N", "N", "N", "N", "N", "N", "N", "N", "Al", "Al", "Al", "Al", "Al", "Al", "Al", "Al", "N", "N", "N", "N", "N", "N", "N", "N", "Ga", "Ga", "Ga", "Ga", "Ga", "Ga", "Ga", "Ga", "N", "N", "N", "N", "N", "N", "N", "N", "Al", "Al", "Al", "Al", "Al", "Al", "Al", "Al", "N", "N", "N", "N", "N", "N", "N", "N", "Ga", "Ga", "Ga", "Ga", "Ga", "Ga", "Ga", "Ga", "N", "N", "N", "N", "N", "N", "N", "N", "Al", "Al", "Al", "Al", "Al", "Al", "Al", "Al", "N", "N", "N", "N", "N", "N", "N", "N", "Ga", "Ga", "Ga", "Ga", "Ga", "Ga", "Ga", "Ga", "N", "N", "N", "N", "N", "N", "N", "N", "Al", "Al", "Al", "Al", "Al", "Al", "Al", "Al", "N", "N", "N", "N", "N", "N", "Ga", "N", "N", "Ga", "Ga", "Ga", "Ga", "Ga", "Ga", "Ga", "P", "P", "P", "P", "P", "In", "In", "P", "P", "In", "P", "P", "P", "P", "In", "P", "P", "In", "P", "P", "P", "P", "In", "P", "P", "In", "P", "P", "P", "P", "In", "P", "P", "In", "P", "P"], "cartesian_positions_angstrom": [[-9.87, 2.271, -14.752], [-10.093, 0.066, -14.709], [-3.322, 0.053, -14.374], [-4.055, 2.826, -14.087], [-1.044, 1.146, -13.516], [-7.373, 5.402, -13.446], [-7.861, 2.605, -12.93], [-11.466, 0.053, -12.446], [-5.268, 3.065, -12.265], [-5.614, 5.335, -12.199], [-1.137, 2.94, -12.242], [-11.412, 2.838, -12.108], [-4.746, 2.755, -10.648], [-7.925, 2.702, -10.647], [-6.211, 5.412, -10.566], [-1.524, 2.698, -10.55], [-9.524, -0.005, -10.568], [-3.13, 5.407, -10.495], [-11.092, 2.763, -10.408], [-12.508, -0.003, -10.428], [-7.949, 4.531, -10.001], [-3.141, 1.745, -9.98], [-6.364, 1.823, -9.906], [-9.451, 1.769, -9.904], [-1.554, 4.592, -9.895], [-4.603, 4.55, -9.765], [-0.025, 1.75, -9.727], [-10.979, 4.574, -9.694], [-6.292, 1.811, -7.966], [-7.856, 4.544, -7.988], [-3.154, 1.839, -7.971], [-9.442, 1.822, -7.924], [-1.559, 4.533, -7.902], [-4.727, 4.525, -7.866], [-0.01, 1.812, -7.817], [-10.998, 4.53, -7.79], [-3.129, 0.012, -7.342], [-7.871, 2.738, -7.357], [-9.411, 0.007, -7.315], [-6.308, 5.44, -7.341], [-4.718, 2.708, -7.323], [-1.594, 2.737, -7.306], [-0.008, 5.431, -7.265], [-10.999, 2.711, -7.267], [-9.42, 0.004, -5.43], [-11.004, 2.716, -5.397], [-6.297, 5.453, -5.454], [-7.859, 2.73, -5.462], [-3.148, 5.456, -5.449], [-4.724, 2.717, -5.442], [-0.005, -0.004, -5.395], [-1.587, 2.724, -5.423], [-11.0, 4.543, -4.752], [-12.59, 1.818, -4.747], [-7.858, 4.538, -4.757], [-9.424, 1.816, -4.752], [-4.72, 4.543, -4.771], [-6.297, 1.816, -4.762], [-1.584, 4.54, -4.75], [-3.152, 1.814, -4.752], [-11.009, 4.54, -2.798], [-12.582, 1.816, -2.798], [-7.864, 4.54, -2.798], [-9.436, 1.816, -2.798], [-4.718, 4.54, -2.798], [-6.291, 1.816, -2.798], [-1.573, 4.54, -2.798], [-3.145, 1.816, -2.798], [-9.436, 0.0, -2.226], [-11.009, 2.724, -2.226], [-6.291, 5.448, -2.226], [-7.864, 2.724, -2.226], [-3.145, 5.448, -2.226], [-4.718, 2.724, -2.226], [0.0, 0.0, -2.226], [-1.573, 2.724, -2.226], [-9.436, 0.0, -0.334], [-11.009, 2.724, -0.334], [-6.291, 5.448, -0.334], [-7.864, 2.724, -0.334], [-3.145, 5.448, -0.334], [-4.718, 2.724, -0.334], [0.0, 0.0, -0.334], [-1.573, 2.724, -0.334], [-11.009, 4.54, 0.334], [-12.582, 1.816, 0.334], [-7.864, 4.54, 0.334], [-9.436, 1.816, 0.334], [-4.718, 4.54, 0.334], [-6.291, 1.816, 0.334], [-1.573, 4.54, 0.334], [-3.145, 1.816, 0.334], [-11.009, 4.54, 2.3], [-12.582, 1.816, 2.3], [-7.864, 4.54, 2.3], [-9.436, 1.816, 2.3], [-4.718, 4.54, 2.3], [-6.291, 1.816, 2.3], [-1.573, 4.54, 2.3], [-3.145, 1.816, 2.3], [-9.436, 0.0, 2.872], [-11.009, 2.724, 2.872], [-6.291, 5.448, 2.872], [-7.864, 2.724, 2.872], [-3.145, 5.448, 2.872], [-4.718, 2.724, 2.872], [0.0, 0.0, 2.872], [-1.573, 2.724, 2.872], [-9.425, 0.001, 4.771], [-11.002, 2.725, 4.765], [-6.293, 5.449, 4.781], [-7.861, 2.725, 4.776], [-3.153, 5.453, 4.778], [-4.726, 2.721, 4.788], [0.005, 0.0, 4.765], [-1.586, 2.722, 4.778], [-10.996, 4.542, 5.409], [-12.575, 1.822, 5.395], [-7.861, 4.535, 5.441], [-9.431, 1.815, 5.424], [-4.725, 4.541, 5.424], [-6.304, 1.812, 5.442], [-1.572, 4.548, 5.397], [-3.157, 1.816, 5.431], [-1.564, 4.555, 7.363], [-10.989, 4.546, 7.374], [-9.438, 1.812, 7.396], [-12.576, 1.832, 7.36], [-4.715, 4.534, 7.405], [-7.854, 4.527, 7.427], [-6.313, 1.807, 7.437], [-3.161, 1.813, 7.467], [-12.56, 0.014, 7.895], [-1.547, 2.751, 7.89], [-11.002, 2.735, 7.926], [-3.136, 5.407, 7.946], [-4.766, 2.737, 7.962], [-9.425, 0.004, 7.964], [-6.283, 5.432, 7.99], [-7.894, 2.714, 8.002], [-12.533, 0.034, 9.772], [-11.032, 2.746, 9.823], [-1.571, 2.776, 9.806], [-9.411, 0.007, 9.869], [-6.242, 5.401, 9.895], [-3.097, 5.413, 9.896], [-3.142, 1.819, 10.126], [-4.762, 2.725, 9.918], [-7.936, 2.7, 9.932], [-12.584, 1.822, 10.432], [-10.993, 4.547, 10.495], [-7.867, 4.529, 10.543], [-1.464, 4.575, 10.542], [-6.342, 1.777, 10.55], [-9.537, 1.791, 10.613], [-4.668, 4.531, 10.703], [-0.767, 4.532, 12.806], [-7.174, 4.757, 12.836], [-6.817, 1.502, 12.843], [-10.597, 1.437, 12.873], [-11.081, 4.69, 12.847], [-0.73, 1.868, 13.082], [-4.412, 4.328, 13.495], [-4.965, 1.676, 13.981], [-8.185, 4.558, 14.781], [-8.818, 1.866, 14.862], [-2.294, 4.741, 15.271], [-2.048, 1.512, 15.272], [-6.005, 1.496, 15.918], [-6.258, 4.716, 15.918], [-12.359, 4.303, 16.421], [-0.193, 1.661, 16.449], [-3.238, 4.629, 17.298], [-3.861, 1.973, 17.437], [-9.8, 1.602, 17.4], [-9.999, 4.838, 17.586], [-1.112, 1.563, 18.464], [-1.396, 4.804, 18.524], [-7.281, 4.404, 18.388], [-7.93, 1.75, 18.585], [-10.87, 4.708, 19.632], [-11.465, 2.039, 19.946], [-4.864, 1.562, 19.862], [-5.055, 4.78, 19.847], [-8.775, 1.619, 20.622], [-9.018, 4.873, 20.821], [-2.345, 4.428, 20.966], [-2.981, 1.771, 21.02], [-5.966, 4.586, 21.844], [-6.608, 1.888, 22.172], [-12.541, 1.874, 22.433], [-12.75, 5.08, 22.496]]}, "structure_relaxed_in_r2scan": {"lattice_angstrom": [[0.0, 5.448, 0.0], [-12.582, 0.0, 0.0], [5.982, -0.659, 37.808]], "species": ["P", "P", "In", "P", "P", "P", "In", "In", "P", "P", "P", "P", "N", "N", "N", "N", "N", "N", "N", "N", "Ga", "Ga", "Ga", "Ga", "Ga", "Ga", "Ga", "Ga", "N", "N", "N", "N", "N", "N", "N", "N", "Al", "Al", "Al", "Al", "Al", "Al", "Al", "Al", "N", "N", "N", "N", "N", "N", "N", "N", "Ga", "Ga", "Ga", "Ga", "Ga", "Ga", "Ga", "Ga", "N", "N", "N", "N", "N", "N", "N", "N", "Al", "Al", "Al", "Al", "Al", "Al", "Al", "Al", "N", "N", "N", "N", "N", "N", "N", "N", "Ga", "Ga", "Ga", "Ga", "Ga", "Ga", "Ga", "Ga", "N", "N", "N", "N", "N", "N", "N", "N", "Al", "Al", "Al", "Al", "Al", "Al", "Al", "Al", "N", "N", "N", "N", "N", "N", "N", "N", "Ga", "Ga", "Ga", "Ga", "Ga", "Ga", "Ga", "Ga", "N", "N", "N", "N", "N", "N", "N", "N", "Al", "Al", "Al", "Al", "Al", "Al", "Al", "Al", "N", "N", "N", "N", "N", "N", "Ga", "N", "N", "Ga", "Ga", "Ga", "Ga", "Ga", "Ga", "Ga", "P", "P", "P", "P", "P", "In", "In", "P", "P", "In", "P", "P", "P", "P", "In", "P", "P", "In", "P", "P", "P", "P", "In", "P", "P", "In", "P", "P", "P", "P", "In", "P", "P", "In", "P", "P"], "cartesian_positions_angstrom": [[-9.911, 2.296, -14.771], [-10.12, 0.085, -14.735], [-3.378, 0.091, -14.465], [-4.075, 2.859, -14.12], [-1.097, 1.092, -13.506], [-7.397, 5.406, -13.428], [-7.889, 2.615, -12.968], [-11.504, 0.032, -12.484], [-5.277, 3.072, -12.27], [-5.617, 5.33, -12.197], [-1.154, 2.887, -12.254], [-11.415, 2.822, -12.115], [-4.747, 2.758, -10.633], [-7.92, 2.704, -10.628], [-6.214, 5.417, -10.55], [-1.514, 2.695, -10.537], [-9.51, -0.006, -10.521], [-3.124, 5.417, -10.439], [-11.096, 2.756, -10.394], [-12.504, -0.002, -10.413], [-7.942, 4.529, -9.998], [-3.137, 1.76, -9.978], [-6.362, 1.828, -9.911], [-9.45, 1.773, -9.913], [-1.544, 4.586, -9.904], [-4.613, 4.554, -9.766], [-0.019, 1.743, -9.718], [-10.977, 4.57, -9.699], [-6.293, 1.814, -7.956], [-7.854, 4.544, -7.964], [-3.153, 1.846, -7.954], [-9.444, 1.826, -7.91], [-1.553, 4.53, -7.886], [-4.727, 4.527, -7.854], [-0.008, 1.809, -7.799], [-10.997, 4.529, -7.778], [-3.126, 0.012, -7.36], [-7.871, 2.739, -7.358], [-9.412, 0.008, -7.325], [-6.307, 5.442, -7.341], [-4.718, 2.71, -7.324], [-1.591, 2.737, -7.303], [-0.005, 5.428, -7.268], [-10.999, 2.712, -7.267], [-9.419, 0.004, -5.424], [-11.002, 2.715, -5.387], [-6.294, 5.454, -5.442], [-7.857, 2.729, -5.451], [-3.146, 5.455, -5.447], [-4.724, 2.718, -5.431], [-0.003, -0.006, -5.385], [-1.585, 2.723, -5.41], [-10.998, 4.542, -4.759], [-12.588, 1.816, -4.753], [-7.857, 4.539, -4.764], [-9.422, 1.815, -4.758], [-4.717, 4.543, -4.779], [-6.296, 1.817, -4.765], [-1.583, 4.54, -4.757], [-3.152, 1.812, -4.759], [-11.009, 4.54, -2.798], [-12.582, 1.816, -2.798], [-7.864, 4.54, -2.798], [-9.436, 1.816, -2.798], [-4.718, 4.54, -2.798], [-6.291, 1.816, -2.798], [-1.573, 4.54, -2.798], [-3.145, 1.816, -2.798], [-9.436, 0.0, -2.226], [-11.009, 2.724, -2.226], [-6.291, 5.448, -2.226], [-7.864, 2.724, -2.226], [-3.145, 5.448, -2.226], [-4.718, 2.724, -2.226], [0.0, 0.0, -2.226], [-1.573, 2.724, -2.226], [-9.436, 0.0, -0.334], [-11.009, 2.724, -0.334], [-6.291, 5.448, -0.334], [-7.864, 2.724, -0.334], [-3.145, 5.448, -0.334], [-4.718, 2.724, -0.334], [0.0, 0.0, -0.334], [-1.573, 2.724, -0.334], [-11.009, 4.54, 0.334], [-12.582, 1.816, 0.334], [-7.864, 4.54, 0.334], [-9.436, 1.816, 0.334], [-4.718, 4.54, 0.334], [-6.291, 1.816, 0.334], [-1.573, 4.54, 0.334], [-3.145, 1.816, 0.334], [-11.009, 4.54, 2.3], [-12.582, 1.816, 2.3], [-7.864, 4.54, 2.3], [-9.436, 1.816, 2.3], [-4.718, 4.54, 2.3], [-6.291, 1.816, 2.3], [-1.573, 4.54, 2.3], [-3.145, 1.816, 2.3], [-9.436, 0.0, 2.872], [-11.009, 2.724, 2.872], [-6.291, 5.448, 2.872], [-7.864, 2.724, 2.872], [-3.145, 5.448, 2.872], [-4.718, 2.724, 2.872], [0.0, 0.0, 2.872], [-1.573, 2.724, 2.872], [-9.422, -0.0, 4.765], [-10.999, 2.723, 4.757], [-6.292, 5.447, 4.775], [-7.861, 2.723, 4.771], [-3.153, 5.45, 4.765], [-4.728, 2.719, 4.777], [0.01, -0.001, 4.757], [-1.583, 2.719, 4.766], [-10.991, 4.539, 5.418], [-12.573, 1.82, 5.401], [-7.859, 4.532, 5.452], [-9.43, 1.812, 5.435], [-4.724, 4.537, 5.432], [-6.304, 1.81, 5.452], [-1.57, 4.547, 5.396], [-3.158, 1.813, 5.432], [-1.561, 4.553, 7.344], [-10.984, 4.54, 7.368], [-9.44, 1.808, 7.395], [-12.576, 1.829, 7.35], [-4.711, 4.529, 7.398], [-7.852, 4.524, 7.422], [-6.313, 1.802, 7.431], [-3.162, 1.81, 7.424], [-12.557, 0.009, 7.906], [-1.555, 2.747, 7.89], [-11.005, 2.729, 7.953], [-3.13, 5.412, 7.954], [-4.76, 2.729, 7.978], [-9.422, 0.001, 7.99], [-6.278, 5.424, 8.014], [-7.895, 2.71, 8.027], [-12.526, 0.021, 9.76], [-11.04, 2.734, 9.838], [-1.582, 2.778, 9.777], [-9.398, 0.003, 9.882], [-6.228, 5.386, 9.901], [-3.08, 5.416, 9.877], [-3.135, 1.814, 10.18], [-4.758, 2.71, 9.908], [-7.934, 2.691, 9.941], [-12.616, 1.809, 10.464], [-10.985, 4.544, 10.516], [-7.851, 4.518, 10.586], [-1.454, 4.564, 10.556], [-6.337, 1.758, 10.574], [-9.544, 1.786, 10.652], [-4.635, 4.519, 10.728], [-0.743, 4.549, 12.812], [-7.172, 4.753, 12.877], [-6.824, 1.498, 12.862], [-10.514, 1.439, 12.961], [-11.075, 4.699, 12.859], [-0.608, 1.886, 13.094], [-4.386, 4.34, 13.464], [-4.968, 1.691, 13.994], [-8.171, 4.559, 14.829], [-8.766, 1.873, 14.966], [-2.312, 4.783, 15.291], [-2.048, 1.55, 15.244], [-5.99, 1.508, 15.942], [-6.274, 4.733, 15.985], [-12.389, 4.316, 16.491], [-0.211, 1.697, 16.446], [-3.282, 4.656, 17.305], [-3.872, 2.015, 17.471], [-9.813, 1.62, 17.447], [-10.039, 4.853, 17.628], [-1.124, 1.594, 18.469], [-1.45, 4.843, 18.542], [-7.289, 4.434, 18.421], [-7.943, 1.787, 18.632], [-10.909, 4.714, 19.672], [-11.495, 2.059, 19.965], [-4.853, 1.578, 19.881], [-5.079, 4.8, 19.878], [-8.8, 1.636, 20.663], [-9.048, 4.89, 20.838], [-2.384, 4.443, 20.982], [-2.981, 1.812, 21.045], [-5.983, 4.604, 21.878], [-6.635, 1.887, 22.192], [-12.536, 1.88, 22.467], [-12.8, 5.089, 22.532]]}}, {"contact_face": "(11-23)", "contact_strains_percent": [6.0, -0.8], "area_angstrom2": 68.5, "formula": "Al32Ga39In9N72P30", "electron_barrier_eV": 0.48, "hole_barrier_eV": 3.7, "interface_energy_J_per_m2": 1.29, "rough_electron_barrier_at_the_opposite_face_eV": 1.66, "k_mesh": [6, 2, 1], "largest_force_eV_per_angstrom": 0.275, "relaxation_settled": true, "thickest_mixed_layer_angstrom": 0.9, "contact_atoms": 39, "contact_atoms_over_3.6_angstrom_from_the_semiconductors": 24, "structure_from_the_learned_potential": {"lattice_angstrom": [[0.0, 5.448, 0.0], [-12.582, 0.0, 0.0], [2.479, -2.207, 34.844]], "species": ["P", "In", "P", "P", "P", "P", "P", "In", "In", "P", "P", "N", "N", "N", "N", "N", "N", "N", "N", "Ga", "Ga", "Ga", "Ga", "Ga", "Ga", "Ga", "P", "N", "N", "N", "N", "N", "N", "N", "N", "Al", "Al", "Al", "Al", "Al", "Al", "Al", "Al", "N", "N", "N", "N", "N", "N", "N", "N", "Ga", "Ga", "Ga", "Ga", "Ga", "Ga", "Ga", "Ga", "N", "N", "N", "N", "N", "N", "N", "N", "Al", "Al", "Al", "Al", "Al", "Al", "Al", "Al", "N", "N", "N", "N", "N", "N", "N", "N", "Ga", "Ga", "Ga", "Ga", "Ga", "Ga", "Ga", "Ga", "N", "N", "N", "N", "N", "N", "N", "N", "Al", "Al", "Al", "Al", "Al", "Al", "Al", "Al", "N", "N", "N", "N", "N", "N", "N", "N", "Ga", "Ga", "Ga", "Ga", "Ga", "Ga", "Ga", "Ga", "N", "N", "N", "N", "N", "N", "N", "N", "Al", "Al", "Al", "Al", "Al", "Al", "Al", "Al", "N", "N", "N", "N", "N", "N", "N", "N", "Ga", "Ga", "Ga", "Ga", "Ga", "Ga", "Ga", "Ga", "P", "P", "P", "P", "In", "P", "P", "P", "P", "In", "P", "P", "In", "P", "P", "P", "P", "In", "P", "P", "In", "P", "P", "P", "P", "In", "P"], "cartesian_positions_angstrom": [[-7.933, 3.608, -14.86], [-7.238, 0.942, -14.486], [-1.403, 3.705, -14.508], [-1.544, 0.475, -14.262], [-9.947, 0.503, -13.408], [-9.593, 3.701, -13.39], [-3.589, 0.628, -13.371], [-4.233, 3.371, -12.767], [-12.326, 0.868, -12.428], [-6.464, 4.905, -12.238], [-7.753, 3.066, -12.182], [-4.622, 2.722, -10.577], [-6.32, 5.366, -10.562], [-7.936, 2.776, -10.503], [-9.496, 5.417, -10.461], [-3.095, 5.391, -10.473], [-12.574, 0.282, -10.293], [-11.259, 2.645, -10.283], [-1.343, 2.639, -10.262], [-6.212, 1.82, -9.952], [-3.076, 1.741, -9.902], [-4.629, 4.512, -9.836], [-9.552, 1.75, -9.873], [-1.569, 4.544, -9.834], [-11.021, 4.549, -9.811], [-7.964, 4.608, -9.757], [-0.015, 1.882, -9.701], [-6.293, 1.8, -7.98], [-12.575, 1.81, -7.994], [-4.732, 4.532, -7.89], [-9.427, 1.826, -7.898], [-3.152, 1.814, -7.9], [-7.858, 4.538, -7.848], [-1.56, 4.545, -7.863], [-11.018, 4.545, -7.852], [-3.151, 0.006, -7.322], [-4.72, 2.713, -7.336], [-7.851, 2.711, -7.323], [-6.281, 5.448, -7.31], [-1.618, 2.738, -7.323], [-10.97, 2.741, -7.306], [-9.438, 0.012, -7.294], [-0.004, 5.417, -7.288], [-9.437, 0.002, -5.416], [-11.017, 2.72, -5.435], [-6.29, 5.456, -5.43], [-7.858, 2.719, -5.437], [-3.15, 5.445, -5.431], [-4.725, 2.72, -5.444], [-0.002, 0.015, -5.422], [-1.567, 2.719, -5.443], [-11.01, 4.543, -4.753], [-12.586, 1.822, -4.743], [-7.859, 4.539, -4.758], [-9.432, 1.818, -4.752], [-4.719, 4.536, -4.76], [-6.288, 1.817, -4.75], [-1.579, 4.541, -4.759], [-3.15, 1.813, -4.762], [-11.009, 4.54, -2.798], [-12.582, 1.816, -2.798], [-7.864, 4.54, -2.798], [-9.436, 1.816, -2.798], [-4.718, 4.54, -2.798], [-6.291, 1.816, -2.798], [-1.573, 4.54, -2.798], [-3.145, 1.816, -2.798], [-9.436, 0.0, -2.226], [-11.009, 2.724, -2.226], [-6.291, 5.448, -2.226], [-7.864, 2.724, -2.226], [-3.145, 5.448, -2.226], [-4.718, 2.724, -2.226], [0.0, 0.0, -2.226], [-1.573, 2.724, -2.226], [-9.436, 0.0, -0.334], [-11.009, 2.724, -0.334], [-6.291, 5.448, -0.334], [-7.864, 2.724, -0.334], [-3.145, 5.448, -0.334], [-4.718, 2.724, -0.334], [0.0, 0.0, -0.334], [-1.573, 2.724, -0.334], [-11.009, 4.54, 0.334], [-12.582, 1.816, 0.334], [-7.864, 4.54, 0.334], [-9.436, 1.816, 0.334], [-4.718, 4.54, 0.334], [-6.291, 1.816, 0.334], [-1.573, 4.54, 0.334], [-3.145, 1.816, 0.334], [-11.009, 4.54, 2.3], [-12.582, 1.816, 2.3], [-7.864, 4.54, 2.3], [-9.436, 1.816, 2.3], [-4.718, 4.54, 2.3], [-6.291, 1.816, 2.3], [-1.573, 4.54, 2.3], [-3.145, 1.816, 2.3], [-9.436, 0.0, 2.872], [-11.009, 2.724, 2.872], [-6.291, 5.448, 2.872], [-7.864, 2.724, 2.872], [-3.145, 5.448, 2.872], [-4.718, 2.724, 2.872], [0.0, 0.0, 2.872], [-1.573, 2.724, 2.872], [-9.433, -0.003, 4.766], [-11.012, 2.725, 4.778], [-6.287, 5.446, 4.79], [-7.857, 2.721, 4.77], [-3.149, 5.449, 4.792], [-4.717, 2.728, 4.793], [-0.011, 0.002, 4.769], [-1.579, 2.729, 4.774], [-11.014, 4.553, 5.399], [-12.592, 1.815, 5.41], [-7.869, 4.532, 5.411], [-9.431, 1.812, 5.4], [-4.716, 4.543, 5.433], [-6.293, 1.817, 5.422], [-1.571, 4.539, 5.426], [-3.139, 1.82, 5.425], [-11.015, 4.567, 7.37], [-0.016, 1.817, 7.388], [-9.424, 1.807, 7.373], [-7.873, 4.519, 7.392], [-1.57, 4.539, 7.419], [-6.29, 1.811, 7.421], [-3.13, 1.822, 7.422], [-4.714, 4.542, 7.48], [-11.007, 2.737, 7.849], [-9.434, 5.445, 7.926], [-3.111, 0.018, 7.956], [-4.709, 2.695, 7.942], [-6.335, -0.005, 7.933], [-12.584, 0.01, 7.95], [-7.876, 2.713, 7.96], [-1.558, 2.733, 7.982], [-11.005, 2.77, 9.703], [-9.415, 5.438, 9.848], [-6.356, 5.421, 9.868], [-12.593, 0.018, 9.885], [-3.127, 0.036, 9.916], [-7.886, 2.679, 9.891], [-1.555, 2.736, 9.927], [-4.696, 2.708, 9.903], [-4.732, 4.561, 10.177], [-11.003, 4.544, 10.408], [-9.522, 1.792, 10.463], [-3.109, 1.844, 10.587], [-12.517, 1.856, 10.495], [-7.91, 4.484, 10.598], [-6.293, 1.811, 10.531], [-1.543, 4.546, 10.651], [-11.116, 1.773, 12.418], [-6.12, 1.196, 12.779], [-10.569, 3.868, 12.735], [-8.357, 3.991, 12.964], [-2.317, 4.568, 13.205], [-2.914, 1.72, 13.196], [-8.142, 1.765, 13.24], [-4.787, 2.0, 14.298], [-4.815, 4.2, 14.567], [-11.812, 1.27, 14.838], [-1.746, 1.866, 15.173], [-11.534, 4.163, 14.708], [-7.356, 4.464, 15.636], [-1.708, 4.007, 15.684], [-7.866, 1.668, 15.437], [-3.76, 4.124, 16.523], [-9.814, 1.847, 16.467], [-3.77, 1.316, 17.062], [-10.126, 4.032, 16.398], [-6.314, 1.63, 17.993], [0.042, 4.198, 17.895], [-6.525, 3.841, 18.137], [-0.122, 1.42, 18.465], [-8.345, 3.897, 19.369], [-2.194, 1.585, 19.254], [-9.078, 1.213, 19.066], [-2.197, 3.783, 19.535]]}, "structure_relaxed_in_r2scan": {"lattice_angstrom": [[0.0, 5.448, 0.0], [-12.582, 0.0, 0.0], [2.52, -1.64, 34.873]], "species": ["P", "In", "P", "P", "P", "P", "P", "In", "In", "P", "P", "N", "N", "N", "N", "N", "N", "N", "N", "Ga", "Ga", "Ga", "Ga", "Ga", "Ga", "Ga", "P", "N", "N", "N", "N", "N", "N", "N", "N", "Al", "Al", "Al", "Al", "Al", "Al", "Al", "Al", "N", "N", "N", "N", "N", "N", "N", "N", "Ga", "Ga", "Ga", "Ga", "Ga", "Ga", "Ga", "Ga", "N", "N", "N", "N", "N", "N", "N", "N", "Al", "Al", "Al", "Al", "Al", "Al", "Al", "Al", "N", "N", "N", "N", "N", "N", "N", "N", "Ga", "Ga", "Ga", "Ga", "Ga", "Ga", "Ga", "Ga", "N", "N", "N", "N", "N", "N", "N", "N", "Al", "Al", "Al", "Al", "Al", "Al", "Al", "Al", "N", "N", "N", "N", "N", "N", "N", "N", "Ga", "Ga", "Ga", "Ga", "Ga", "Ga", "Ga", "Ga", "N", "N", "N", "N", "N", "N", "N", "N", "Al", "Al", "Al", "Al", "Al", "Al", "Al", "Al", "N", "N", "N", "N", "N", "N", "N", "N", "Ga", "Ga", "Ga", "Ga", "Ga", "Ga", "Ga", "Ga", "P", "P", "P", "P", "In", "P", "P", "P", "P", "In", "P", "P", "In", "P", "P", "P", "P", "In", "P", "P", "In", "P", "P", "P", "P", "In", "P"], "cartesian_positions_angstrom": [[-8.02, 3.387, -14.79], [-7.409, 0.78, -14.323], [-1.233, 3.336, -13.995], [-1.524, 0.046, -14.106], [-10.073, 0.318, -13.435], [-9.697, 3.534, -13.324], [-3.627, 0.268, -13.356], [-4.166, 3.07, -12.822], [-12.399, 1.452, -12.538], [-6.45, 4.802, -12.238], [-7.771, 3.007, -12.168], [-4.616, 2.688, -10.554], [-6.326, 5.337, -10.552], [-7.933, 2.752, -10.464], [-9.492, 5.428, -10.414], [-3.094, 5.401, -10.413], [-12.583, 0.325, -10.281], [-11.261, 2.671, -10.222], [-1.345, 2.661, -10.178], [-6.218, 1.789, -9.959], [-3.068, 1.745, -9.875], [-4.631, 4.492, -9.867], [-9.554, 1.76, -9.863], [-1.539, 4.578, -9.844], [-11.054, 4.594, -9.838], [-7.967, 4.596, -9.756], [-0.015, 1.877, -9.673], [-6.29, 1.796, -7.967], [-12.572, 1.817, -7.947], [-4.734, 4.526, -7.885], [-9.427, 1.834, -7.873], [-3.152, 1.82, -7.863], [-7.858, 4.538, -7.83], [-1.556, 4.555, -7.837], [-11.021, 4.557, -7.838], [-3.152, 0.002, -7.338], [-4.722, 2.714, -7.339], [-7.849, 2.711, -7.325], [-6.279, 5.443, -7.317], [-1.612, 2.749, -7.326], [-10.972, 2.755, -7.313], [-9.441, 0.015, -7.308], [-0.003, 5.424, -7.283], [-9.435, 0.003, -5.409], [-11.014, 2.724, -5.422], [-6.288, 5.455, -5.42], [-7.855, 2.719, -5.424], [-3.151, 5.444, -5.423], [-4.726, 2.721, -5.43], [0.0, 0.018, -5.402], [-1.565, 2.721, -5.427], [-11.008, 4.545, -4.762], [-12.584, 1.826, -4.75], [-7.858, 4.54, -4.77], [-9.432, 1.818, -4.764], [-4.718, 4.536, -4.77], [-6.287, 1.816, -4.757], [-1.579, 4.543, -4.77], [-3.149, 1.812, -4.776], [-11.009, 4.54, -2.798], [-12.582, 1.816, -2.798], [-7.864, 4.54, -2.798], [-9.436, 1.816, -2.798], [-4.718, 4.54, -2.798], [-6.291, 1.816, -2.798], [-1.573, 4.54, -2.798], [-3.145, 1.816, -2.798], [-9.436, 0.0, -2.226], [-11.009, 2.724, -2.226], [-6.291, 5.448, -2.226], [-7.864, 2.724, -2.226], [-3.145, 5.448, -2.226], [-4.718, 2.724, -2.226], [0.0, 0.0, -2.226], [-1.573, 2.724, -2.226], [-9.436, 0.0, -0.334], [-11.009, 2.724, -0.334], [-6.291, 5.448, -0.334], [-7.864, 2.724, -0.334], [-3.145, 5.448, -0.334], [-4.718, 2.724, -0.334], [0.0, 0.0, -0.334], [-1.573, 2.724, -0.334], [-11.009, 4.54, 0.334], [-12.582, 1.816, 0.334], [-7.864, 4.54, 0.334], [-9.436, 1.816, 0.334], [-4.718, 4.54, 0.334], [-6.291, 1.816, 0.334], [-1.573, 4.54, 0.334], [-3.145, 1.816, 0.334], [-11.009, 4.54, 2.3], [-12.582, 1.816, 2.3], [-7.864, 4.54, 2.3], [-9.436, 1.816, 2.3], [-4.718, 4.54, 2.3], [-6.291, 1.816, 2.3], [-1.573, 4.54, 2.3], [-3.145, 1.816, 2.3], [-9.436, 0.0, 2.872], [-11.009, 2.724, 2.872], [-6.291, 5.448, 2.872], [-7.864, 2.724, 2.872], [-3.145, 5.448, 2.872], [-4.718, 2.724, 2.872], [0.0, 0.0, 2.872], [-1.573, 2.724, 2.872], [-9.429, -0.008, 4.759], [-11.011, 2.72, 4.771], [-6.284, 5.44, 4.78], [-7.854, 2.716, 4.764], [-3.146, 5.443, 4.781], [-4.714, 2.722, 4.783], [-0.009, -0.003, 4.761], [-1.577, 2.724, 4.766], [-11.013, 4.548, 5.406], [-12.593, 1.809, 5.42], [-7.863, 4.527, 5.421], [-9.429, 1.808, 5.407], [-4.712, 4.535, 5.446], [-6.288, 1.809, 5.431], [-1.57, 4.532, 5.438], [-3.136, 1.812, 5.436], [-11.012, 4.558, 7.357], [-0.014, 1.808, 7.377], [-9.425, 1.8, 7.36], [-7.868, 4.512, 7.387], [-1.565, 4.528, 7.407], [-6.288, 1.797, 7.408], [-3.128, 1.808, 7.407], [-4.712, 4.528, 7.448], [-11.008, 2.729, 7.867], [-9.433, 5.438, 7.941], [-3.108, 0.004, 7.984], [-4.702, 2.682, 7.967], [-6.323, -0.019, 7.959], [-12.583, -0.0, 7.974], [-7.872, 2.698, 7.976], [-1.562, 2.721, 8.016], [-10.999, 2.765, 9.703], [-9.411, 5.431, 9.84], [-6.342, 5.403, 9.88], [-12.58, 0.012, 9.883], [-3.119, 0.007, 9.897], [-7.882, 2.658, 9.883], [-1.557, 2.714, 9.922], [-4.694, 2.685, 9.887], [-4.712, 4.535, 10.23], [-11.0, 4.537, 10.438], [-9.52, 1.782, 10.497], [-3.118, 1.81, 10.691], [-12.519, 1.85, 10.516], [-7.907, 4.464, 10.597], [-6.283, 1.8, 10.57], [-1.534, 4.528, 10.709], [-11.1, 1.83, 12.444], [-6.077, 1.286, 12.834], [-10.542, 3.93, 12.735], [-8.333, 4.04, 12.957], [-2.157, 4.5, 13.316], [-2.816, 1.762, 13.038], [-8.098, 1.828, 13.297], [-4.609, 2.082, 14.245], [-4.774, 4.274, 14.626], [-11.778, 1.353, 14.896], [-1.384, 1.876, 16.111], [-11.551, 4.266, 14.704], [-7.336, 4.554, 15.695], [-1.628, 4.087, 15.869], [-7.863, 1.748, 15.51], [-3.74, 4.265, 16.575], [-9.822, 1.936, 16.512], [-3.968, 1.464, 17.128], [-10.172, 4.129, 16.4], [-6.395, 1.934, 18.092], [0.138, 4.489, 18.19], [-6.562, 4.134, 18.181], [-0.441, 1.729, 18.096], [-8.416, 4.219, 19.378], [-2.33, 1.869, 19.291], [-9.17, 1.501, 19.211], [-2.308, 4.066, 19.625]]}}, {"contact_face": "(21-31)", "contact_strains_percent": [4.4, -4.2], "area_angstrom2": 68.5, "formula": "Al32Ga40In10N72P31", "electron_barrier_eV": 0.51, "hole_barrier_eV": 3.67, "interface_energy_J_per_m2": 1.5, "rough_electron_barrier_at_the_opposite_face_eV": 2.17, "k_mesh": [6, 2, 1], "largest_force_eV_per_angstrom": 0.101, "relaxation_settled": true, "thickest_mixed_layer_angstrom": 0.0, "contact_atoms": 41, "contact_atoms_over_3.6_angstrom_from_the_semiconductors": 28, "structure_from_the_learned_potential": {"lattice_angstrom": [[0.0, 5.448, 0.0], [-12.582, 0.0, 0.0], [4.132, 1.508, 35.582]], "species": ["P", "P", "P", "In", "P", "In", "P", "P", "P", "In", "N", "N", "N", "N", "N", "N", "N", "N", "Ga", "Ga", "Ga", "Ga", "Ga", "Ga", "Ga", "Ga", "N", "N", "N", "N", "N", "N", "N", "N", "Al", "Al", "Al", "Al", "Al", "Al", "Al", "Al", "N", "N", "N", "N", "N", "N", "N", "N", "Ga", "Ga", "Ga", "Ga", "Ga", "Ga", "Ga", "Ga", "N", "N", "N", "N", "N", "N", "N", "N", "Al", "Al", "Al", "Al", "Al", "Al", "Al", "Al", "N", "N", "N", "N", "N", "N", "N", "N", "Ga", "Ga", "Ga", "Ga", "Ga", "Ga", "Ga", "Ga", "N", "N", "N", "N", "N", "N", "N", "N", "Al", "Al", "Al", "Al", "Al", "Al", "Al", "Al", "N", "N", "N", "N", "N", "N", "N", "N", "Ga", "Ga", "Ga", "Ga", "Ga", "Ga", "Ga", "Ga", "N", "N", "N", "N", "N", "N", "N", "N", "Al", "Al", "Al", "Al", "Al", "Al", "Al", "Al", "N", "N", "N", "N", "N", "N", "N", "Ga", "N", "Ga", "Ga", "Ga", "Ga", "Ga", "Ga", "Ga", "P", "P", "P", "P", "P", "In", "P", "P", "P", "In", "P", "P", "In", "P", "P", "P", "P", "In", "P", "P", "In", "P", "P", "P", "P", "In", "P", "P", "In", "P", "P"], "cartesian_positions_angstrom": [[-11.05, 3.404, -14.394], [-4.848, 0.046, -14.189], [-5.164, 3.324, -14.075], [-11.21, 0.855, -13.852], [-7.598, 0.507, -13.2], [-7.624, 3.085, -12.754], [-0.612, 0.272, -12.285], [-1.702, 2.202, -12.231], [-9.398, 5.2, -12.239], [-4.161, 1.19, -12.092], [-0.078, 0.072, -10.636], [-9.414, 0.017, -10.561], [-1.577, 2.681, -10.559], [-7.803, 2.76, -10.554], [-4.666, 2.628, -10.458], [-11.006, 2.741, -10.549], [-3.218, 0.04, -10.404], [-6.247, 5.459, -10.519], [-1.66, 4.552, -9.922], [-4.754, 4.476, -9.878], [-9.429, 1.919, -9.945], [-11.043, 4.502, -9.938], [-6.285, 1.778, -9.84], [-7.756, 4.553, -9.85], [-12.496, 1.878, -9.851], [-3.141, 1.801, -9.636], [-1.565, 4.52, -7.945], [-11.024, 4.573, -7.964], [-9.425, 1.822, -7.951], [-4.723, 4.51, -7.873], [-0.009, 1.817, -7.908], [-7.876, 4.542, -7.902], [-6.295, 1.816, -7.867], [-3.124, 1.815, -7.759], [-10.994, 2.737, -7.365], [-6.29, 5.443, -7.318], [-9.441, 0.019, -7.353], [-7.867, 2.723, -7.325], [-3.153, 5.409, -7.301], [-0.005, 5.45, -7.336], [-4.74, 2.723, -7.269], [-1.548, 2.731, -7.272], [-9.445, 0.006, -5.453], [-11.006, 2.733, -5.463], [-6.296, 5.444, -5.423], [-7.872, 2.726, -5.431], [-3.141, 5.434, -5.415], [-4.724, 2.718, -5.392], [-0.002, 0.002, -5.446], [-1.559, 2.731, -5.402], [-11.008, 4.542, -4.768], [-12.567, 1.818, -4.76], [-7.872, 4.542, -4.764], [-9.441, 1.819, -4.767], [-4.725, 4.538, -4.75], [-6.303, 1.812, -4.754], [-1.567, 4.545, -4.745], [-3.143, 1.811, -4.756], [-11.009, 4.54, -2.798], [-12.582, 1.816, -2.798], [-7.864, 4.54, -2.798], [-9.436, 1.816, -2.798], [-4.718, 4.54, -2.798], [-6.291, 1.816, -2.798], [-1.573, 4.54, -2.798], [-3.145, 1.816, -2.798], [-9.436, 0.0, -2.226], [-11.009, 2.724, -2.226], [-6.291, 5.448, -2.226], [-7.864, 2.724, -2.226], [-3.145, 5.448, -2.226], [-4.718, 2.724, -2.226], [0.0, 0.0, -2.226], [-1.573, 2.724, -2.226], [-9.436, 0.0, -0.334], [-11.009, 2.724, -0.334], [-6.291, 5.448, -0.334], [-7.864, 2.724, -0.334], [-3.145, 5.448, -0.334], [-4.718, 2.724, -0.334], [0.0, 0.0, -0.334], [-1.573, 2.724, -0.334], [-11.009, 4.54, 0.334], [-12.582, 1.816, 0.334], [-7.864, 4.54, 0.334], [-9.436, 1.816, 0.334], [-4.718, 4.54, 0.334], [-6.291, 1.816, 0.334], [-1.573, 4.54, 0.334], [-3.145, 1.816, 0.334], [-11.009, 4.54, 2.3], [-12.582, 1.816, 2.3], [-7.864, 4.54, 2.3], [-9.436, 1.816, 2.3], [-4.718, 4.54, 2.3], [-6.291, 1.816, 2.3], [-1.573, 4.54, 2.3], [-3.145, 1.816, 2.3], [-9.436, 0.0, 2.872], [-11.009, 2.724, 2.872], [-6.291, 5.448, 2.872], [-7.864, 2.724, 2.872], [-3.145, 5.448, 2.872], [-4.718, 2.724, 2.872], [0.0, 0.0, 2.872], [-1.573, 2.724, 2.872], [-9.447, -0.004, 4.779], [-11.019, 2.726, 4.791], [-6.294, 5.449, 4.765], [-7.867, 2.725, 4.763], [-3.134, 5.451, 4.772], [-4.71, 2.725, 4.775], [-0.005, 0.001, 4.794], [-1.569, 2.726, 4.777], [-11.016, 4.543, 5.433], [-12.594, 1.818, 5.438], [-7.864, 4.538, 5.406], [-9.433, 1.818, 5.405], [-4.712, 4.551, 5.4], [-6.291, 1.82, 5.401], [-1.578, 4.532, 5.438], [-3.134, 1.815, 5.426], [-4.708, 4.565, 7.365], [-9.424, 1.816, 7.377], [-6.29, 1.825, 7.368], [-7.865, 4.538, 7.38], [-3.124, 1.813, 7.41], [-0.017, 1.812, 7.445], [-1.582, 4.521, 7.435], [-11.019, 4.54, 7.469], [-4.71, 2.745, 7.877], [-6.288, 0.007, 7.905], [-10.994, 2.684, 7.927], [-9.408, 0.018, 7.926], [-7.855, 2.726, 7.939], [-0.042, -0.001, 7.966], [-3.148, 0.003, 7.97], [-1.588, 2.722, 8.031], [-4.706, 2.778, 9.739], [-6.302, 0.012, 9.799], [-10.967, 2.678, 9.844], [-9.428, 0.026, 9.858], [-7.852, 2.722, 9.855], [-3.139, 0.002, 9.897], [-0.038, 5.42, 9.929], [-10.995, 4.516, 10.159], [-1.593, 2.71, 10.018], [-6.255, 1.834, 10.422], [-7.843, 4.545, 10.514], [-4.74, 4.538, 10.462], [-3.244, 1.812, 10.556], [-12.534, 1.792, 10.566], [-1.619, 4.545, 10.667], [-9.395, 1.822, 10.618], [-4.909, 1.616, 12.387], [-5.218, 4.954, 12.798], [-12.191, 2.288, 12.828], [-8.838, 1.818, 12.928], [-1.595, 4.91, 13.177], [-8.084, 4.538, 13.162], [-1.576, 1.687, 13.453], [-10.616, 1.518, 14.173], [-3.546, 4.456, 14.109], [-4.884, 2.281, 14.825], [-10.667, 4.767, 14.552], [-1.086, 1.825, 15.59], [-0.459, 4.478, 15.774], [-7.467, 4.965, 15.669], [-7.216, 1.738, 15.855], [-3.381, 4.928, 16.275], [-3.043, 1.635, 16.554], [-9.817, 2.155, 17.048], [-9.539, 4.836, 16.457], [-6.314, 1.848, 17.876], [-5.752, 4.528, 17.851], [-12.29, 4.828, 18.346], [-12.088, 1.594, 18.362], [-8.187, 4.972, 19.388], [-8.12, 1.733, 19.154], [-2.228, 2.054, 19.129], [-1.668, 4.698, 19.382], [-11.311, 1.766, 20.424], [-10.58, 4.563, 20.627], [-4.853, 5.024, 20.391], [-4.519, 1.79, 20.438]]}, "structure_relaxed_in_r2scan": {"lattice_angstrom": [[0.0, 5.448, 0.0], [-12.582, 0.0, 0.0], [4.087, 1.462, 35.562]], "species": ["P", "P", "P", "In", "P", "In", "P", "P", "P", "In", "N", "N", "N", "N", "N", "N", "N", "N", "Ga", "Ga", "Ga", "Ga", "Ga", "Ga", "Ga", "Ga", "N", "N", "N", "N", "N", "N", "N", "N", "Al", "Al", "Al", "Al", "Al", "Al", "Al", "Al", "N", "N", "N", "N", "N", "N", "N", "N", "Ga", "Ga", "Ga", "Ga", "Ga", "Ga", "Ga", "Ga", "N", "N", "N", "N", "N", "N", "N", "N", "Al", "Al", "Al", "Al", "Al", "Al", "Al", "Al", "N", "N", "N", "N", "N", "N", "N", "N", "Ga", "Ga", "Ga", "Ga", "Ga", "Ga", "Ga", "Ga", "N", "N", "N", "N", "N", "N", "N", "N", "Al", "Al", "Al", "Al", "Al", "Al", "Al", "Al", "N", "N", "N", "N", "N", "N", "N", "N", "Ga", "Ga", "Ga", "Ga", "Ga", "Ga", "Ga", "Ga", "N", "N", "N", "N", "N", "N", "N", "N", "Al", "Al", "Al", "Al", "Al", "Al", "Al", "Al", "N", "N", "N", "N", "N", "N", "N", "Ga", "N", "Ga", "Ga", "Ga", "Ga", "Ga", "Ga", "Ga", "P", "P", "P", "P", "P", "In", "P", "P", "P", "In", "P", "P", "In", "P", "P", "P", "P", "In", "P", "P", "In", "P", "P", "P", "P", "In", "P", "P", "In", "P", "P"], "cartesian_positions_angstrom": [[-10.989, 3.413, -14.397], [-4.8, 0.054, -14.177], [-5.139, 3.34, -14.059], [-11.186, 0.859, -13.81], [-7.562, 0.506, -13.221], [-7.65, 3.05, -12.734], [-0.603, 0.247, -12.308], [-1.752, 2.18, -12.24], [-9.37, 5.171, -12.247], [-4.171, 1.228, -12.085], [-0.078, 0.065, -10.621], [-9.399, 0.013, -10.55], [-1.579, 2.687, -10.564], [-7.797, 2.758, -10.524], [-4.674, 2.631, -10.426], [-10.999, 2.742, -10.516], [-3.22, 0.044, -10.387], [-6.251, 5.459, -10.477], [-1.656, 4.555, -9.926], [-4.755, 4.478, -9.872], [-9.421, 1.909, -9.944], [-11.036, 4.514, -9.953], [-6.288, 1.78, -9.822], [-7.764, 4.549, -9.837], [-12.5, 1.875, -9.864], [-3.139, 1.807, -9.635], [-1.568, 4.521, -7.938], [-11.024, 4.577, -7.961], [-9.423, 1.82, -7.934], [-4.722, 4.512, -7.853], [-0.013, 1.819, -7.904], [-7.876, 4.541, -7.878], [-6.294, 1.816, -7.84], [-3.123, 1.818, -7.75], [-10.995, 2.739, -7.383], [-6.29, 5.441, -7.316], [-9.443, 0.018, -7.349], [-7.868, 2.722, -7.318], [-3.152, 5.411, -7.306], [-0.005, 5.452, -7.342], [-4.738, 2.724, -7.267], [-1.548, 2.734, -7.275], [-9.446, 0.005, -5.44], [-11.007, 2.733, -5.462], [-6.295, 5.443, -5.412], [-7.872, 2.726, -5.417], [-3.139, 5.435, -5.41], [-4.721, 2.717, -5.382], [-0.002, 0.002, -5.44], [-1.558, 2.732, -5.395], [-11.009, 4.54, -4.777], [-12.565, 1.818, -4.77], [-7.872, 4.542, -4.77], [-9.443, 1.819, -4.775], [-4.722, 4.538, -4.758], [-6.302, 1.811, -4.761], [-1.566, 4.546, -4.752], [-3.14, 1.81, -4.763], [-11.009, 4.54, -2.798], [-12.582, 1.816, -2.798], [-7.864, 4.54, -2.798], [-9.436, 1.816, -2.798], [-4.718, 4.54, -2.798], [-6.291, 1.816, -2.798], [-1.573, 4.54, -2.798], [-3.145, 1.816, -2.798], [-9.436, 0.0, -2.226], [-11.009, 2.724, -2.226], [-6.291, 5.448, -2.226], [-7.864, 2.724, -2.226], [-3.145, 5.448, -2.226], [-4.718, 2.724, -2.226], [0.0, 0.0, -2.226], [-1.573, 2.724, -2.226], [-9.436, 0.0, -0.334], [-11.009, 2.724, -0.334], [-6.291, 5.448, -0.334], [-7.864, 2.724, -0.334], [-3.145, 5.448, -0.334], [-4.718, 2.724, -0.334], [0.0, 0.0, -0.334], [-1.573, 2.724, -0.334], [-11.009, 4.54, 0.334], [-12.582, 1.816, 0.334], [-7.864, 4.54, 0.334], [-9.436, 1.816, 0.334], [-4.718, 4.54, 0.334], [-6.291, 1.816, 0.334], [-1.573, 4.54, 0.334], [-3.145, 1.816, 0.334], [-11.009, 4.54, 2.3], [-12.582, 1.816, 2.3], [-7.864, 4.54, 2.3], [-9.436, 1.816, 2.3], [-4.718, 4.54, 2.3], [-6.291, 1.816, 2.3], [-1.573, 4.54, 2.3], [-3.145, 1.816, 2.3], [-9.436, 0.0, 2.872], [-11.009, 2.724, 2.872], [-6.291, 5.448, 2.872], [-7.864, 2.724, 2.872], [-3.145, 5.448, 2.872], [-4.718, 2.724, 2.872], [0.0, 0.0, 2.872], [-1.573, 2.724, 2.872], [-9.447, -0.003, 4.775], [-11.019, 2.726, 4.788], [-6.296, 5.449, 4.761], [-7.868, 2.726, 4.76], [-3.133, 5.452, 4.769], [-4.71, 2.724, 4.772], [-0.005, 0.002, 4.791], [-1.568, 2.727, 4.775], [-11.016, 4.543, 5.439], [-12.595, 1.818, 5.446], [-7.866, 4.538, 5.412], [-9.434, 1.817, 5.412], [-4.714, 4.552, 5.401], [-6.294, 1.819, 5.403], [-1.578, 4.533, 5.444], [-3.134, 1.815, 5.429], [-4.713, 4.567, 7.352], [-9.427, 1.818, 7.375], [-6.295, 1.826, 7.356], [-7.869, 4.539, 7.375], [-3.128, 1.817, 7.4], [-0.021, 1.815, 7.442], [-1.585, 4.525, 7.429], [-11.021, 4.542, 7.446], [-4.716, 2.747, 7.881], [-6.294, 0.008, 7.918], [-10.996, 2.69, 7.944], [-9.412, 0.017, 7.947], [-7.856, 2.728, 7.959], [-0.041, -0.001, 7.982], [-3.153, 0.006, 7.978], [-1.593, 2.726, 8.05], [-4.712, 2.783, 9.727], [-6.306, 0.011, 9.795], [-10.97, 2.681, 9.847], [-9.432, 0.024, 9.858], [-7.846, 2.716, 9.855], [-3.146, 0.005, 9.884], [-0.04, 5.425, 9.927], [-10.998, 4.518, 10.208], [-1.6, 2.716, 10.021], [-6.25, 1.828, 10.446], [-7.841, 4.54, 10.578], [-4.748, 4.537, 10.472], [-3.261, 1.811, 10.574], [-12.539, 1.802, 10.592], [-1.629, 4.558, 10.69], [-9.386, 1.822, 10.644], [-4.907, 1.594, 12.4], [-5.19, 4.932, 12.815], [-12.178, 2.268, 12.85], [-8.885, 1.872, 12.958], [-1.566, 4.925, 13.18], [-8.152, 4.526, 13.164], [-1.564, 1.703, 13.507], [-10.621, 1.525, 14.216], [-3.506, 4.454, 14.119], [-4.849, 2.274, 14.865], [-10.67, 4.764, 14.581], [-1.036, 1.828, 15.638], [-0.433, 4.473, 15.844], [-7.444, 4.949, 15.651], [-7.187, 1.729, 15.846], [-3.354, 4.929, 16.27], [-3.0, 1.635, 16.586], [-9.79, 2.114, 17.075], [-9.514, 4.784, 16.448], [-6.287, 1.853, 17.864], [-5.764, 4.501, 17.857], [-12.243, 4.798, 18.376], [-12.033, 1.567, 18.383], [-8.207, 4.96, 19.394], [-8.111, 1.722, 19.149], [-2.215, 2.025, 19.164], [-1.642, 4.638, 19.366], [-11.274, 1.772, 20.459], [-10.542, 4.583, 20.742], [-4.842, 4.985, 20.328], [-4.508, 1.748, 20.387]]}}, {"contact_face": "(11-23)", "contact_strains_percent": [6.0, -0.8], "area_angstrom2": 68.5, "formula": "Al32Ga40In11N72P31", "electron_barrier_eV": 1.1, "hole_barrier_eV": 3.08, "interface_energy_J_per_m2": 1.39, "rough_electron_barrier_at_the_opposite_face_eV": 2.58, "k_mesh": [6, 2, 1], "largest_force_eV_per_angstrom": 0.1, "relaxation_settled": true, "thickest_mixed_layer_angstrom": 0.0, "contact_atoms": 42, "contact_atoms_over_3.6_angstrom_from_the_semiconductors": 24, "structure_from_the_learned_potential": {"lattice_angstrom": [[0.0, 5.448, 0.0], [-12.582, 0.0, 0.0], [0.415, 0.046, 35.914]], "species": ["P", "P", "P", "P", "P", "P", "In", "In", "In", "In", "P", "P", "N", "N", "N", "N", "N", "N", "N", "N", "Ga", "Ga", "Ga", "Ga", "Ga", "Ga", "Ga", "Ga", "N", "N", "N", "N", "N", "N", "N", "N", "Al", "Al", "Al", "Al", "Al", "Al", "Al", "Al", "N", "N", "N", "N", "N", "N", "N", "N", "Ga", "Ga", "Ga", "Ga", "Ga", "Ga", "Ga", "Ga", "N", "N", "N", "N", "N", "N", "N", "N", "Al", "Al", "Al", "Al", "Al", "Al", "Al", "Al", "N", "N", "N", "N", "N", "N", "N", "N", "Ga", "Ga", "Ga", "Ga", "Ga", "Ga", "Ga", "Ga", "N", "N", "N", "N", "N", "N", "N", "N", "Al", "Al", "Al", "Al", "Al", "Al", "Al", "Al", "N", "N", "N", "N", "N", "N", "N", "N", "Ga", "Ga", "Ga", "Ga", "Ga", "Ga", "Ga", "Ga", "N", "N", "N", "N", "N", "N", "N", "N", "Al", "Al", "Al", "Al", "Al", "Al", "Al", "Al", "N", "N", "N", "N", "Ga", "N", "N", "N", "N", "Ga", "Ga", "Ga", "Ga", "Ga", "Ga", "Ga", "P", "P", "P", "P", "P", "P", "In", "P", "In", "P", "P", "P", "In", "P", "P", "In", "P", "P", "P", "P", "In", "P", "P", "In", "P", "P", "P", "P", "In", "P"], "cartesian_positions_angstrom": [[-6.056, 4.205, -15.752], [-12.532, 2.426, -14.948], [-12.588, 0.229, -14.716], [-3.644, 0.368, -13.847], [-5.388, 4.539, -13.7], [-10.756, 0.081, -13.515], [-10.616, 2.78, -12.747], [-4.113, 2.622, -12.645], [-7.63, 0.091, -12.5], [-1.369, 0.042, -12.401], [-7.993, 2.76, -12.264], [-1.552, 2.806, -12.164], [-11.016, 2.722, -10.567], [-6.359, 5.431, -10.555], [-4.696, 2.69, -10.542], [-7.886, 2.727, -10.52], [-0.077, 5.446, -10.518], [-3.07, 5.442, -10.527], [-9.359, 5.436, -10.553], [-1.586, 2.744, -10.422], [-10.999, 4.573, -10.005], [-4.71, 4.564, -10.0], [-6.269, 1.782, -9.903], [-12.543, 1.797, -9.865], [-9.475, 1.763, -9.87], [-7.876, 4.549, -9.759], [-3.164, 1.755, -9.803], [-1.587, 4.561, -9.701], [-4.72, 4.544, -7.958], [-11.01, 4.549, -7.957], [-6.294, 1.818, -7.927], [-12.58, 1.819, -7.898], [-9.436, 1.818, -7.906], [-7.862, 4.523, -7.844], [-3.144, 1.815, -7.863], [-1.572, 4.529, -7.8], [-9.453, 5.445, -7.33], [-11.006, 2.745, -7.344], [-6.276, 5.446, -7.335], [-4.727, 2.742, -7.341], [-12.558, 0.001, -7.314], [-7.864, 2.706, -7.308], [-3.168, 5.44, -7.302], [-1.566, 2.707, -7.28], [-9.441, 0.001, -5.433], [-11.008, 2.73, -5.442], [-6.288, 5.451, -5.437], [-7.864, 2.717, -5.422], [-3.156, 5.446, -5.415], [-4.725, 2.729, -5.441], [0.008, 0.003, -5.423], [-1.572, 2.716, -5.402], [-11.006, 4.539, -4.758], [-12.572, 1.817, -4.756], [-7.864, 4.542, -4.769], [-9.441, 1.815, -4.763], [-4.725, 4.538, -4.756], [-6.289, 1.814, -4.761], [-1.572, 4.543, -4.761], [-3.155, 1.817, -4.758], [-11.009, 4.54, -2.798], [-12.582, 1.816, -2.798], [-7.864, 4.54, -2.798], [-9.436, 1.816, -2.798], [-4.718, 4.54, -2.798], [-6.291, 1.816, -2.798], [-1.573, 4.54, -2.798], [-3.145, 1.816, -2.798], [-9.436, 0.0, -2.226], [-11.009, 2.724, -2.226], [-6.291, 5.448, -2.226], [-7.864, 2.724, -2.226], [-3.145, 5.448, -2.226], [-4.718, 2.724, -2.226], [0.0, 0.0, -2.226], [-1.573, 2.724, -2.226], [-9.436, 0.0, -0.334], [-11.009, 2.724, -0.334], [-6.291, 5.448, -0.334], [-7.864, 2.724, -0.334], [-3.145, 5.448, -0.334], [-4.718, 2.724, -0.334], [0.0, 0.0, -0.334], [-1.573, 2.724, -0.334], [-11.009, 4.54, 0.334], [-12.582, 1.816, 0.334], [-7.864, 4.54, 0.334], [-9.436, 1.816, 0.334], [-4.718, 4.54, 0.334], [-6.291, 1.816, 0.334], [-1.573, 4.54, 0.334], [-3.145, 1.816, 0.334], [-11.009, 4.54, 2.3], [-12.582, 1.816, 2.3], [-7.864, 4.54, 2.3], [-9.436, 1.816, 2.3], [-4.718, 4.54, 2.3], [-6.291, 1.816, 2.3], [-1.573, 4.54, 2.3], [-3.145, 1.816, 2.3], [-9.436, 0.0, 2.872], [-11.009, 2.724, 2.872], [-6.291, 5.448, 2.872], [-7.864, 2.724, 2.872], [-3.145, 5.448, 2.872], [-4.718, 2.724, 2.872], [0.0, 0.0, 2.872], [-1.573, 2.724, 2.872], [-9.445, 0.002, 4.784], [-11.011, 2.726, 4.783], [-6.302, 5.448, 4.768], [-7.874, 2.723, 4.769], [-3.139, 5.452, 4.779], [-4.718, 2.721, 4.776], [0.006, 0.004, 4.774], [-1.562, 2.724, 4.781], [-11.014, 4.539, 5.444], [-12.571, 1.81, 5.44], [-7.874, 4.535, 5.418], [-9.441, 1.819, 5.434], [-4.725, 4.547, 5.391], [-6.305, 1.817, 5.402], [-1.556, 4.543, 5.414], [-3.136, 1.825, 5.41], [-4.729, 4.551, 7.362], [-6.306, 1.82, 7.377], [-1.552, 4.544, 7.392], [-7.87, 4.524, 7.396], [-11.021, 4.536, 7.436], [-9.435, 1.818, 7.424], [-12.569, 1.804, 7.435], [-3.132, 1.833, 7.422], [-4.747, 2.739, 7.875], [-3.139, 5.428, 7.876], [-6.308, 0.007, 7.913], [-9.436, 5.442, 7.951], [-1.532, 2.748, 7.944], [-7.864, 2.719, 7.971], [-11.003, 2.721, 7.996], [-12.585, -0.004, 8.02], [-4.742, 2.74, 9.794], [-3.16, 5.439, 9.77], [-6.314, 0.016, 9.808], [-9.413, 5.436, 9.843], [-3.148, 1.821, 10.121], [-11.005, 2.714, 9.922], [-1.549, 2.756, 9.89], [-7.835, 2.711, 9.929], [-0.036, 5.428, 9.971], [-4.743, 4.558, 10.429], [-9.416, 1.788, 10.54], [-6.254, 1.793, 10.528], [-7.849, 4.554, 10.526], [-10.978, 4.546, 10.555], [-12.577, 1.818, 10.598], [-1.658, 4.56, 10.649], [-4.764, 4.643, 12.72], [-5.19, 1.344, 12.781], [-9.829, 1.39, 12.867], [-10.468, 4.731, 12.891], [-2.492, 4.614, 12.915], [-0.149, 1.81, 13.024], [-7.623, 4.318, 13.279], [-12.62, 5.113, 13.465], [-2.648, 2.081, 13.599], [-8.256, 2.002, 14.269], [-6.127, 1.551, 14.808], [-6.181, 4.9, 15.481], [-11.696, 2.481, 15.43], [-9.232, 1.971, 16.231], [-11.998, 5.062, 15.578], [-3.644, 4.66, 16.549], [-9.304, 5.239, 16.566], [-3.163, 2.014, 16.1], [-7.265, 5.139, 17.389], [-1.185, 1.946, 17.068], [-7.244, 2.458, 18.129], [-0.834, 5.233, 17.226], [-4.656, 2.694, 18.904], [-10.792, 5.196, 18.818], [-4.431, 5.711, 19.019], [-10.735, 2.532, 19.243], [-2.507, 5.616, 20.037], [-8.788, 2.349, 20.296], [-1.831, 2.853, 19.536], [-8.742, 5.653, 20.873]]}, "structure_relaxed_in_r2scan": {"lattice_angstrom": [[0.0, 5.448, 0.0], [-12.582, 0.0, 0.0], [0.318, 0.024, 35.851]], "species": ["P", "P", "P", "P", "P", "P", "In", "In", "In", "In", "P", "P", "N", "N", "N", "N", "N", "N", "N", "N", "Ga", "Ga", "Ga", "Ga", "Ga", "Ga", "Ga", "Ga", "N", "N", "N", "N", "N", "N", "N", "N", "Al", "Al", "Al", "Al", "Al", "Al", "Al", "Al", "N", "N", "N", "N", "N", "N", "N", "N", "Ga", "Ga", "Ga", "Ga", "Ga", "Ga", "Ga", "Ga", "N", "N", "N", "N", "N", "N", "N", "N", "Al", "Al", "Al", "Al", "Al", "Al", "Al", "Al", "N", "N", "N", "N", "N", "N", "N", "N", "Ga", "Ga", "Ga", "Ga", "Ga", "Ga", "Ga", "Ga", "N", "N", "N", "N", "N", "N", "N", "N", "Al", "Al", "Al", "Al", "Al", "Al", "Al", "Al", "N", "N", "N", "N", "N", "N", "N", "N", "Ga", "Ga", "Ga", "Ga", "Ga", "Ga", "Ga", "Ga", "N", "N", "N", "N", "N", "N", "N", "N", "Al", "Al", "Al", "Al", "Al", "Al", "Al", "Al", "N", "N", "N", "N", "Ga", "N", "N", "N", "N", "Ga", "Ga", "Ga", "Ga", "Ga", "Ga", "Ga", "P", "P", "P", "P", "P", "P", "In", "P", "In", "P", "P", "P", "In", "P", "P", "In", "P", "P", "P", "P", "In", "P", "P", "In", "P", "P", "P", "P", "In", "P"], "cartesian_positions_angstrom": [[-6.024, 4.212, -15.807], [-12.53, 2.384, -14.993], [-12.59, 0.192, -14.713], [-3.643, 0.376, -13.855], [-5.377, 4.533, -13.752], [-10.761, 0.05, -13.513], [-10.581, 2.786, -12.741], [-4.096, 2.646, -12.632], [-7.588, 0.086, -12.52], [-1.384, 0.058, -12.392], [-7.993, 2.757, -12.268], [-1.557, 2.815, -12.172], [-11.008, 2.722, -10.558], [-6.352, 5.436, -10.548], [-4.689, 2.693, -10.536], [-7.873, 2.726, -10.501], [-0.077, 5.451, -10.5], [-3.072, 5.449, -10.496], [-9.369, 5.438, -10.521], [-1.581, 2.746, -10.404], [-11.003, 4.572, -10.002], [-4.707, 4.564, -9.997], [-6.263, 1.784, -9.904], [-12.539, 1.799, -9.868], [-9.469, 1.768, -9.869], [-7.875, 4.549, -9.767], [-3.159, 1.763, -9.795], [-1.584, 4.563, -9.696], [-4.721, 4.542, -7.943], [-11.014, 4.548, -7.941], [-6.292, 1.818, -7.919], [-12.579, 1.822, -7.89], [-9.437, 1.821, -7.894], [-7.86, 4.524, -7.838], [-3.145, 1.818, -7.848], [-1.572, 4.531, -7.786], [-9.452, 5.445, -7.338], [-11.007, 2.745, -7.342], [-6.277, 5.446, -7.337], [-4.728, 2.741, -7.337], [-12.558, 0.003, -7.316], [-7.863, 2.708, -7.311], [-3.168, 5.44, -7.305], [-1.565, 2.708, -7.28], [-9.439, 0.001, -5.429], [-11.007, 2.73, -5.432], [-6.287, 5.451, -5.43], [-7.862, 2.717, -5.415], [-3.155, 5.446, -5.409], [-4.724, 2.728, -5.43], [0.008, 0.003, -5.414], [-1.57, 2.716, -5.394], [-11.005, 4.54, -4.764], [-12.572, 1.816, -4.761], [-7.864, 4.542, -4.777], [-9.44, 1.814, -4.77], [-4.725, 4.538, -4.761], [-6.289, 1.814, -4.765], [-1.571, 4.543, -4.768], [-3.154, 1.816, -4.764], [-11.009, 4.54, -2.798], [-12.582, 1.816, -2.798], [-7.864, 4.54, -2.798], [-9.436, 1.816, -2.798], [-4.718, 4.54, -2.798], [-6.291, 1.816, -2.798], [-1.573, 4.54, -2.798], [-3.145, 1.816, -2.798], [-9.436, 0.0, -2.226], [-11.009, 2.724, -2.226], [-6.291, 5.448, -2.226], [-7.864, 2.724, -2.226], [-3.145, 5.448, -2.226], [-4.718, 2.724, -2.226], [0.0, 0.0, -2.226], [-1.573, 2.724, -2.226], [-9.436, 0.0, -0.334], [-11.009, 2.724, -0.334], [-6.291, 5.448, -0.334], [-7.864, 2.724, -0.334], [-3.145, 5.448, -0.334], [-4.718, 2.724, -0.334], [0.0, 0.0, -0.334], [-1.573, 2.724, -0.334], [-11.009, 4.54, 0.334], [-12.582, 1.816, 0.334], [-7.864, 4.54, 0.334], [-9.436, 1.816, 0.334], [-4.718, 4.54, 0.334], [-6.291, 1.816, 0.334], [-1.573, 4.54, 0.334], [-3.145, 1.816, 0.334], [-11.009, 4.54, 2.3], [-12.582, 1.816, 2.3], [-7.864, 4.54, 2.3], [-9.436, 1.816, 2.3], [-4.718, 4.54, 2.3], [-6.291, 1.816, 2.3], [-1.573, 4.54, 2.3], [-3.145, 1.816, 2.3], [-9.436, 0.0, 2.872], [-11.009, 2.724, 2.872], [-6.291, 5.448, 2.872], [-7.864, 2.724, 2.872], [-3.145, 5.448, 2.872], [-4.718, 2.724, 2.872], [0.0, 0.0, 2.872], [-1.573, 2.724, 2.872], [-9.438, 0.002, 4.78], [-11.005, 2.727, 4.781], [-6.292, 5.449, 4.768], [-7.864, 2.722, 4.767], [-3.136, 5.451, 4.772], [-4.713, 2.724, 4.767], [0.009, 0.006, 4.774], [-1.557, 2.727, 4.772], [-11.01, 4.541, 5.445], [-12.571, 1.814, 5.443], [-7.865, 4.535, 5.42], [-9.433, 1.819, 5.437], [-4.716, 4.544, 5.407], [-6.292, 1.819, 5.414], [-1.557, 4.544, 5.424], [-3.132, 1.825, 5.413], [-4.715, 4.547, 7.368], [-6.285, 1.822, 7.38], [-1.554, 4.549, 7.391], [-7.859, 4.529, 7.384], [-11.01, 4.543, 7.424], [-9.424, 1.822, 7.414], [-12.566, 1.814, 7.424], [-3.123, 1.835, 7.381], [-4.709, 2.73, 7.918], [-3.135, 5.458, 7.91], [-6.296, 0.004, 7.928], [-9.42, 5.445, 7.96], [-1.549, 2.743, 7.966], [-7.847, 2.723, 7.98], [-10.996, 2.726, 7.997], [-12.58, 0.002, 8.017], [-4.701, 2.73, 9.818], [-3.155, 5.472, 9.782], [-6.309, 0.008, 9.81], [-9.397, 5.438, 9.838], [-3.12, 1.826, 10.416], [-10.984, 2.725, 9.909], [-1.538, 2.762, 9.878], [-7.82, 2.707, 9.912], [-0.017, 5.443, 9.948], [-4.731, 4.558, 10.432], [-9.397, 1.788, 10.541], [-6.236, 1.79, 10.527], [-7.836, 4.54, 10.58], [-10.964, 4.556, 10.556], [-12.568, 1.833, 10.59], [-1.648, 4.569, 10.62], [-4.788, 4.651, 12.739], [-5.292, 1.339, 12.81], [-9.816, 1.436, 12.871], [-10.502, 4.791, 12.894], [-2.54, 4.624, 12.874], [-0.128, 1.832, 13.008], [-7.702, 4.343, 13.283], [-12.649, 5.144, 13.429], [-2.68, 2.052, 13.362], [-8.285, 2.014, 14.303], [-6.16, 1.582, 14.872], [-6.227, 4.924, 15.486], [-11.748, 2.489, 15.504], [-9.302, 1.955, 16.25], [-12.088, 5.053, 15.552], [-3.687, 4.649, 16.518], [-9.36, 5.212, 16.535], [-3.19, 2.051, 15.882], [-7.334, 5.087, 17.384], [-1.3, 1.951, 16.993], [-7.3, 2.416, 18.148], [-0.942, 5.239, 17.183], [-4.735, 2.557, 18.876], [-10.828, 5.102, 18.804], [-4.427, 5.66, 18.959], [-10.799, 2.469, 19.172], [-2.533, 5.513, 20.014], [-8.875, 2.303, 20.273], [-1.957, 2.745, 19.524], [-8.842, 5.585, 20.815]]}}], "notes_on_the_results": {"notes": ["in cell 4 part of the thin contact has sheared or left its crystal's sites, and the interface energy includes what that gained", "the search could add or remove atoms at the chemical potentials given, as if from a reservoir, and the interface energy includes what that gained; had the two crystals been their only source, with pure elements left over or the alloy's proportions shifted, the same cells would give 1.41 J/m², or less if those elements reacted in turn"]}, "run_times": ["structure search with the learned potential PET-MAD, 4 runs (181 to 186 atoms): 622 to 961 s each on 16 vCPUs (AMD EPYC).", "r²SCAN relaxation in our DFT code, 3 runs (182 to 186 atoms): 603 to 1,134 s each on 16 vCPUs (Intel Xeon).", "r²SCAN single point in our DFT code (182 atoms): 577 s on 16 vCPUs (Intel Xeon).", "r²SCAN single point in our DFT code, 2 runs (185 to 186 atoms): 126 to 171 s each on 16 vCPUs (Intel Xeon).", "structure search with the learned potential PET-MAD (192 atoms): 945 s on 16 vCPUs (Intel Xeon).", "r²SCAN relaxation of a contact's cell in our DFT code (192 atoms): 351 s on 16 vCPUs (Intel Xeon).", "r²SCAN single point of a contact's cell in our DFT code (192 atoms): 278 s on 16 vCPUs (Intel Xeon).", "r²SCAN single point of the bulk semiconductor in our DFT code (4 atoms): 4 s on 16 vCPUs (AMD EPYC).", "r²SCAN single points of the bulk references in our DFT code, 2 runs (4 to 8 atoms): 5 to 13 s each on 8 vCPUs (AMD EPYC, Intel Xeon).", "r²SCAN single points of the bulk references in our DFT code, 5 runs (1 to 4 atoms): 4 to 7 s each on 16 vCPUs (AMD EPYC)."]}